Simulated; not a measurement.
{"formula": "KLaMgS3", "space_group": "Pnma", "property": "effective masses", "method": {"name": "r²SCAN+rVV10 without spin–orbit coupling or phonons, as the bare bands' conductivity masses, averaged over each edge's carriers at 300 K", "program": "The DFT code and BoltzTraP2 26.3.1", "known_error": "In our tests against HSE06 with spin–orbit coupling, r²SCAN's mean masses were 8% off for the electrons of 12 semiconductors and 13% off for the holes of nine, which were mostly too light."}, "notes": ["A carrier's mass is the harmonic mean over directions.", "The distance to the next band is the least at one k-point, among the states within 0.1 eV of the edge.", "Coordinates of k are in the reciprocal axes of the conventional cell.", "The remaining notes are on the crystal's structure and ground state.", "The gap in r²SCAN+rVV10 is typically 20 to 30% too narrow, by our tests."], "structure": {"cell": {"a": 11.508, "b": 4.305, "c": 12.127}, "sites": [["K", "4c", 0.16, 0.25, 0.0041], ["La", "4c", 0.0185, 0.25, 0.6697], ["Mg", "4c", 0.2431, 0.25, 0.2887], ["S", "4c", 0.1115, 0.25, 0.4428], ["S", "4c", 0.2838, 0.25, 0.6981], ["S", "4c", 0.4478, 0.25, 0.3271]], "relaxed_in": "r²SCAN+rVV10", "starting_structure": "a calculated one from the Open Quantum Materials Database"}, "values": {"electron_mass_mₑ": 2.5, "electron_masses_by_direction_mₑ": {"along b": 1.6, "along a": 3.4, "along c": 3.6}, "electron_density_of_states_mass_mₑ": 4.4, "effective_density_of_conduction_states_at_300_K_per_cm3": 2.3e+20, "conduction_bottom_at": "near k = (0, 0.26, 0)", "distance_to_the_next_conduction_band_eV": 0.0, "hole_mass_mₑ": 1.2, "hole_masses_by_direction_mₑ": {"along a": 0.63, "along b": 1.4, "along c": 9.5}, "hole_density_of_states_mass_mₑ": 1.6, "effective_density_of_valence_states_at_300_K_per_cm3": 5.2e+19, "valence_top_at": "Γ", "distance_to_the_next_valence_band_eV": 0.0}, "ground_state": {"method": "r²SCAN+rVV10", "program": "dft", "energy_above_hull_meV_per_atom": 41, "magnetic_order": "none"}, "run_times": {"this_property": ["r²SCAN+rVV10 single point with band energies, 6 runs (24 atoms, 20 k-points): from 23 s (bands at 24 k-points) to 2.2 min (bands at 320 k-points) on 16 vCPUs (Intel Xeon), summing to 5.5 min.", "r²SCAN+rVV10 single point with band energies (24 atoms, 20 k-points, bands at 1 k-point): 34 s on 4 vCPUs (Intel Xeon).", "BoltzTraP2, band interpolation and Boltzmann transport (24 atoms, 11 bands, 545 irreducible k-points): 10 s on 4 vCPUs (AMD EPYC).", "Together these used 91 vCPU-minutes."]}}